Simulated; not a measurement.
{"reaction": "Si(iPr)F3 → SiF3 + iPr", "what": "Loss of iPr from trifluoro(isopropyl)silane as a radical, in the gas", "ligands": {"iPr": "isopropyl"}, "about": "Each species is calculated as one uncharged molecule in vacuum, in its lowest form found, whatever its form in a real solid, liquid or vapour. Molecules are chosen to fill series, and some have never been made.", "series": ["Loss of X from SiF3X as a radical, in the gas", "Loss of iPr from Si(iPr)Z3 as a radical, in the gas"], "method": {"program": "The DFT code, in Gaussian basis sets, with all electrons and scalar relativity (X2C).", "structures": "Shapes, conformers and spins were searched with the learned potential OrbMol-v2. The lowest few of each spin were then relaxed in PBE0-D3(BJ), which also gave the harmonic vibrations. That used x2c-TZVPPall on C and H, and the energies' basis on other atoms.", "energies": "Single points on those structures, each with a search for lower electronic states, in x2c-TZVPPall (quadruple zeta from K on) with added diffuse functions, and with no counterpoise correction. Open shells are unrestricted, and so is a singlet where that lowers it. Each species has the spin that is lowest in ωB97M-V, which is the main method. ωB97M(2) is a double hybrid.", "CCSD(T)": "On restricted Hartree–Fock orbitals, in x2c-TZVPPall, plus MP2's change on going to x2c-QZVPPall with added diffuse functions. Hf to Hg instead have cc-pwCVTZ-PP and cc-pwCVQZ-PP, with core potentials. The valence is correlated, with any shells just under it, and the rest is frozen. It isn't extrapolated to a complete basis.", "thermal_terms": "An ideal gas at 1 bar, of rigid rotors with PBE0-D3(BJ)'s unscaled harmonic vibrations. The entropy of modes under about 100 cm⁻¹ is damped by Grimme's formula. Only one conformer counts, so entropies and free energies of floppy molecules are rough. All the methods share these terms, and the spin–orbit shift.", "charges_and_bond_orders": "Intrinsic charges and spin populations come from the DFT code's own form of intrinsic atomic orbitals, and bond orders are Wiberg–Mayer indices in similar orbitals.", "spin_orbit_coupling": "Only degenerate radicals' first-order lowering is counted, from their PBE0 orbitals, or for a free atom from the DFT code's built-in PBE atom."}, "check_against_measurements": "On 36 measured main-group bond enthalpies (nearly all to H, halogens or alkyls, and none of them to Ga or In), ωB97M-V is off by a mean of 10 kJ/mol (3.1%), and passes the marks that were set beforehand. Its changes between like molecules are 18% off, and 40 of the 40 clear ones have the right sign. The other methods' mean errors are PBE0-D3(BJ) 4.7% on 39, r²SCAN-D4 5.4% on 39, ωB97M(2) 3.3%, CCSD(T) 3.3% on 38. Cases that the two ωB97M functionals were probably fitted to don't count for those.", "check_of_the_search": "Of 139 random reactions that were searched again, with 2.5 times the effort and other random starts, 0 of 263 species and 2 of 32 saddles came out over 4 kJ/mol lower. The largest fall in a barrier was 41 kJ/mol (13%). The reaction enthalpies moved by a mean of 0.1 kJ/mol (0.04%). That leaves out 1 whose repeat hadn't ended.", "products_less_reactants": {"enthalpy_at_298_K_kJ_per_mol": {"ωB97M-V": 398.8, "PBE0-D3(BJ)": 373.3, "r²SCAN-D4": 356.7, "ωB97M(2)": 397.2, "CCSD(T)": 395.3}, "agreement": "The 5 values agree on its sign. They span 42 kJ/mol, or 11% of ωB97M-V's.", "its_parts_kJ_per_mol": {"ωB97M-V electronic energy": 413.5, "spin–orbit shift": 0.0, "PBE0-D3(BJ) zero-point energy": -18.5, "heating to 298 K": 3.8}, "PBE0-D3(BJ)_entropy_at_298_K_J_per_mol_K": 190, "ωB97M-V_Gibbs_energy_at_1_bar_kJ_per_mol": {"298 K": 342, "500 K": 303, "700 K": 265}, "D3(BJ)_dispersion's_part_of_PBE0's_value_kJ_per_mol": 10.9}, "the_broken_bond_in_PBE0-D3(BJ)": {"ligand": "iPr", "distances_Å": {"Si–C": 1.842}, "bond_order": 0.83, "relaxed_force_constant_N_per_m": 311, "ligand's_intrinsic_charge_e": -0.27, "ligand's_Bader_charge_e": -0.64, "electronic_energy_to_part_the_unrelaxed_fragments_kJ_per_mol": 423, "their_relaxation_afterwards_kJ_per_mol": {"the rest": -1, "the ligand": -35}}, "ceilings_on_the_rate": {"method": "A rough ceiling, as no path was searched: the equilibrium constant, times the rate at which the two products would rejoin if every collision of hard spheres 5 Å across did so, and at most kT/h. A barrier to rejoining, a change of spin or the need to line up makes the real rate lower, perhaps by powers of ten. It's the forward rate alone, in the high-pressure limit, so a small molecule at a reactor's pressure can be far slower, and a surface far faster. The rates aren't checked against measurements, and an error of 10 kJ/mol changes one 8-fold at 300 °C. The methods share their entropies, whose error can be tenfold too, and isn't in the spread.", "200 °C": {"log10_of_the_rate_per_s": {"ωB97M-V": -24.2, "PBE0-D3(BJ)": -21.4, "r²SCAN-D4": -19.5, "ωB97M(2)": -24.0, "CCSD(T)": -23.8}, "spread_across_methods_in_powers_of_ten": 4.6, "in_ωB97M-V": {"set_by": "the products' parting", "ΔH_kJ_per_mol": 398, "log10_of_the_prefactor_of_exp(−ΔH/RT)_per_s": 19.8}}, "300 °C": {"log10_of_the_rate_per_s": {"ωB97M-V": -16.5, "PBE0-D3(BJ)": -14.2, "r²SCAN-D4": -12.7, "ωB97M(2)": -16.4, "CCSD(T)": -16.2}, "spread_across_methods_in_powers_of_ten": 3.8, "in_ωB97M-V": {"set_by": "the products' parting", "ΔH_kJ_per_mol": 397, "log10_of_the_prefactor_of_exp(−ΔH/RT)_per_s": 19.7}}, "400 °C": {"log10_of_the_rate_per_s": {"ωB97M-V": -11.1, "PBE0-D3(BJ)": -9.2, "r²SCAN-D4": -7.9, "ωB97M(2)": -11.0, "CCSD(T)": -10.9}, "spread_across_methods_in_powers_of_ten": 3.3, "in_ωB97M-V": {"set_by": "the products' parting", "ΔH_kJ_per_mol": 396, "log10_of_the_prefactor_of_exp(−ΔH/RT)_per_s": 19.6}}}, "species": [{"species": "Si(iPr)F3", "name": "trifluoro(isopropyl)silane", "formula": "C3H7F3Si", "spin": "singlet", "starts_relaxed": {"by the learned potential": 16, "by DFT, until clearly higher": 1}, "in_PBE0-D3(BJ)": {"bonds_to_the_centre": [{"ligand": "iPr", "count": 1, "distances_Å": {"Si–C": 1.842}, "bond_order": 0.83, "relaxed_force_constant_N_per_m": 311, "ligand's_intrinsic_charge_e": -0.27}, {"ligand": "F", "count": 3, "distances_Å": {"Si–F": 1.582}, "bond_order": 0.68, "relaxed_force_constant_N_per_m": 558, "ligand's_intrinsic_charge_e": -0.55}], "angles_degrees": {"C–Si–F": [112], "F–Si–F": [107]}, "centre's_charge_e": {"intrinsic": 1.92, "Bader": 3.19}, "dipole_moment_D": 2.62, "highest_filled_level_eV": -9.04, "orbital_gap_eV": 8.74, "zero_point_energy_kJ_per_mol": 271.7, "entropy_at_298_K_J_per_mol_K": 379, "strongest_harmonic_infrared_bands_[cm⁻¹,km/mol]": [[862, 134], [918, 83], [950, 142], [962, 184], [3044, 44]], "atoms_Å": "Si 0.000 0.000 0.000; C 0.969 -2.579 -0.408; C -0.299 -1.734 -0.544; C -1.476 -2.353 0.212; H 1.279 -2.658 0.636; H 0.786 -3.593 -0.773; H 1.804 -2.165 -0.976; H -0.562 -1.669 -1.607; H -2.394 -1.776 0.089; H -1.666 -3.366 -0.151; H -1.264 -2.422 1.281; F 0.394 0.072 1.530; F 1.174 0.682 -0.809; F -1.279 0.909 -0.187"}}, {"species": "SiF3", "name": "silicon trifluoride", "formula": "F3Si", "spin": "doublet", "⟨S²⟩_in_ωB97M-V": 0.751, "starts_relaxed": {"by the learned potential": 16, "by DFT, until clearly higher": 3}, "in_PBE0-D3(BJ)": {"bonds_to_the_centre": [{"ligand": "F", "count": 3, "distances_Å": {"Si–F": 1.581}, "bond_order": 0.73, "relaxed_force_constant_N_per_m": 555, "ligand's_intrinsic_charge_e": -0.54}], "angles_degrees": {"F–Si–F": [108]}, "centre's_charge_e": {"intrinsic": 1.63, "Bader": 2.55}, "centre's_intrinsic_spin_population": 0.83, "dipole_moment_D": 1.11, "highest_filled_level_eV": -7.92, "orbital_gap_eV": 4.48, "zero_point_energy_kJ_per_mol": 22.1, "entropy_at_298_K_J_per_mol_K": 283, "strongest_harmonic_infrared_bands_[cm⁻¹,km/mol]": [[282, 20], [399, 58], [826, 75], [954, 371]], "atoms_Å": "Si 0.000 0.000 0.000; F -1.015 0.765 0.940; F -0.079 0.652 -1.438; F 1.459 0.234 0.562"}}, {"species": "iPr", "name": "isopropyl radical", "formula": "C3H7", "smiles": "C[CH]C", "spin": "doublet", "⟨S²⟩_in_ωB97M-V": 0.754}], "run_times": ["search over shapes, conformers and spins, with the learned potential OrbMol-v2, 3 runs (4 to 14 atoms): 12 to 37 s each on 4 vCPUs (AMD EPYC, Intel Xeon).", "PBE0-D3(BJ) relaxations and vibrations, in the DFT code, 3 runs (4 to 14 atoms): 15 to 110 s each on 4 vCPUs (AMD EPYC).", "single points in four functionals, with PBE0's charges and bond orders, in the DFT code, 3 runs (4 to 14 atoms): 13 to 109 s each on 4 vCPUs (AMD EPYC).", "CCSD(T) in a triple-zeta basis, and MP2 in a quadruple-zeta one, in the DFT code (14 atoms): 112 s on 16 vCPUs (AMD EPYC).", "CCSD(T) in a triple-zeta basis, and MP2 in a quadruple-zeta one, in the DFT code (4 atoms): 16 s on 4 vCPUs (AMD EPYC).", "CCSD(T) in a triple-zeta basis, and MP2 in a quadruple-zeta one, in the DFT code (10 atoms): 24 s on 8 vCPUs (AMD EPYC).", "PBE0-D3(BJ) single points of the two unrelaxed fragments, in the DFT code (4 atoms): 8 s on 4 vCPUs (AMD EPYC)."]}